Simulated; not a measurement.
{"formula": "La2Co2O7", "space_group": "I-4", "property": "Bader charges", "method": {"name": "r²SCAN+U (U = 2.3 eV on Co), with Bader's analysis of the density", "program": "our DFT code", "known_error": "In our tests on over 100 crystals, our DFT code's and VASP's mean charges of an element differed by 0.01 e in the median, and by about 0.3 e at most, in perchlorates, where our DFT code's match a calculation with all the electrons."}, "notes": ["Sites are numbered by element in the order of the structure's list, and are given only where an element's atoms differ by 0.05 e or more.", "A Bader charge is not an oxidation state: in a salt it's usually smaller, and in an alloy it also counts how the atoms share the space.", "Our own script averages the atoms' charges, and gives any maximum of the density on a bond between two like atoms of a non-metal or metalloid to those atoms.", "The remaining notes are on the crystal's structure and ground state.", "In our tests on oxides, the gap in r²SCAN with a U missed measured ones by 0.5 eV on average, and was about as often too wide as too narrow.", "r²SCAN+U can choose the wrong magnetic order, or give one to a crystal that really has none.", "With a U, an order of the d orbitals can distort a crystal far more than it really does."], "structure": {"cell": {"a": 7.33, "c": 10.46}, "sites": [["La", "8g", 0.0158, 0.2491, 0.1258], ["Co", "8g", 0.0017, 0.2529, 0.6289], ["O", "2a", 0, 0, 0], ["O", "2c", 0, 0.5, 0.25], ["O", "4e", 0, 0, 0.2951], ["O", "4f", 0, 0.5, 0.5504], ["O", "8g", 0.1835, 0.2081, 0.5191], ["O", "8g", 0.1946, 0.7032, 0.7285]], "relaxed_in": "r²SCAN+U (U = 2.3 eV on Co)", "starting_structure": "a guess, made by putting other elements into a known structure and scaling its cell"}, "values": {"mean_charges_e": {"La": 2.15, "Co": 1.76, "O": -1.12}, "charges_of_unlike_sites_e": {"O1": -1.35, "O2": -1.35, "O3": -1.1, "O4": -1.07, "O5": -1.06, "O6": -1.09}, "mean_basin_volumes_Å3": {"La": 17.5, "Co": 7.8, "O": 12.9}}, "ground_state": {"method": "r²SCAN+U", "program": "our DFT code", "energy_above_hull_meV_per_atom": 188, "magnetic_order": "antiferromagnetic"}, "notes_on_the_results": {"notes": ["The remaining notes are on the crystal's structure and ground state.", "The crystal's relaxation began in space group Fd-3m with 22 atoms in the primitive cell, and didn't keep that symmetry.", "Against the structure on which the magnetic orders were first compared, the lowest one's relaxation shifts atoms by up to 0.12 Å."]}, "run_times": {"this_property": ["Our DFT code, r²SCAN+U single point with Bader charges (44 atoms, 72 k-points, spin-polarised): 1.9 min on 16 vCPUs (AMD EPYC)."]}}